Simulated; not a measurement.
{"series": "Metals at charge +2 in organosilicate glass (SiCOH) with two methyl groups to three Si", "what_changes": "the metal", "about": "These values are gathered from the members' own records, and the series may have further members that aren't given here. A pair of members is compared in the methods that have both. The methods disagree on it if two put it in opposite orders, each by more than any stated margin, and it's otherwise too close to tell if one is within that margin. Signs are counted likewise. A percentage is null where the mean size is within the margin. Agreement between methods doesn't show that they're right.", "quantities": [{"quantity": "the barrier to moving 10 Å from the lowest site, in eV", "methods_and_checks": ["Plane-wave PAW DFT, at Γ, as means over one to four periodic amorphous cells. The cells were quenched by a learned potential, or built by bond switching with an assumed chemistry and annealed by one, and then relaxed by DFT. r²SCAN found the structures. The other methods are single points at its lowest sites and its one or two highest tops, and may themselves prefer others. DD-PBE0 is PBE0 with 1/ε∞ of exact exchange. The guest is one added atom, and a charge is the whole cell's. The barriers missed their check, as singly charged ions' barriers in SiO₂ and As₂Se₃ were about a quarter too low, and most other films and charges are unchecked. Cells scatter by about 20%, and barriers over 2.8 eV are usually too high, as lower chains are missed."], "members": [{"member": "Mg", "note": "r²SCAN's cells give 2.01, 2.69, 1.33 and 2.06. Some have doubts on their state or path.", "r²SCAN+rVV10": 2.04, "PBEsol": 1.98, "HSE06": 2.0, "DD-PBE0": 2.09}, {"member": "Sr", "note": "r²SCAN's cells give 1.86, 1.43, 1.76 and 1.63.", "r²SCAN": 1.67, "r²SCAN+rVV10": 1.72, "PBEsol": 1.57, "HSE06": 1.58, "DD-PBE0": 1.55}, {"member": "Ba", "note": "r²SCAN's cells give 1.91, 1.39, 1.87 and 1.83. Some have doubts on their state or path.", "r²SCAN": 1.75, "r²SCAN+rVV10": 1.81, "PBEsol": 1.71, "HSE06": 1.7, "DD-PBE0": 1.74}]}]}